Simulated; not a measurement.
{"formula": "C8H20Cu4N2O18P4", "space_group": "P-1", "property": "band gap", "method": {"name": "HSE06, without phonons or spin–orbit coupling", "program": "dft", "known_error": "In our tests on nine magnetic oxides of copper, HSE06's gap was always wider than the measured one, by 1.4 eV on average."}, "notes": ["Whether the gap is direct is judged in the zone of the magnetic cell, which is twice as large as the crystal's primitive cell and folds its bands.", "Excitations within a partly filled d shell can absorb light far below this gap.", "The remaining notes are on the crystal's structure and ground state.", "r²SCAN binds monovalent Cu in oxides too weakly against divalent Cu and the metal, by about 0.1 eV for each Cu atom in our test against measurement. So it makes Cu₂O unstable against CuO and Cu, though the real one is stable.", "r²SCAN+rVV10 can choose the wrong magnetic order, or give one to a crystal that really has none."], "structure": {"cell": {"a": 6.251, "b": 7.887, "c": 10.754, "alpha": 87.47, "beta": 88.65, "gamma": 83.53}, "sites": [["N", "2i", 0.009, 0.1427, 0.4234], ["H", "2i", 0.0219, 0.6738, 0.928], ["H", "2i", 0.1671, 0.9733, 0.7025], ["H", "2i", 0.1832, 0.2358, 0.561], ["H", "2i", 0.2125, 0.2649, 0.1149], ["H", "2i", 0.2622, 0.6858, 0.4254], ["H", "2i", 0.2758, 0.3389, 0.7996], ["H", "2i", 0.3748, 0.8646, 0.9021], ["H", "2i", 0.3757, 0.8651, 0.3555], ["H", "2i", 0.3703, 0.0687, 0.8927], ["H", "2i", 0.4607, 0.3115, 0.5728], ["Cu", "1a", 0, 0, 0], ["Cu", "1e", 0.5, 0.5, 0], ["Cu", "2i", 0.0092, 0.3581, 0.3195], ["C", "2i", 0.0952, 0.9851, 0.6115], ["C", "2i", 0.1037, 0.1291, 0.5339], ["C", "2i", 0.3978, 0.7263, 0.371], ["C", "2i", 0.4165, 0.64, 0.2474], ["P", "2i", 0.1613, 0.6751, 0.1632], ["P", "2i", 0.4866, 0.4078, 0.2728], ["O", "2i", 0.0069, 0.4095, 0.7559], ["O", "2i", 0.0633, 0.2405, 0.1253], ["O", "2i", 0.0923, 0.8649, 0.1462], ["O", "2i", 0.2068, 0.5873, 0.0388], ["O", "2i", 0.2986, 0.6185, 0.664], ["O", "2i", 0.3022, 0.9734, 0.9307], ["O", "2i", 0.3111, 0.3421, 0.3561], ["O", "2i", 0.4188, 0.2963, 0.8336], ["O", "2i", 0.4924, 0.3322, 0.1418]], "relaxed_in": "r²SCAN+rVV10", "starting_structure": "a measured one from the Crystallography Open Database"}, "values": {"band_gap_eV": 4.03, "gap_type": "direct", "least_direct_gap_eV": 4.03, "sizes_of_the_largest_moments_within_atomic_spheres_μB": {"Cu": 0.81}}, "ground_state": {"method": "r²SCAN+rVV10", "program": "dft", "energy_above_hull_meV_per_atom": 198, "band_gap_eV": 1.52, "magnetic_order": "antiferromagnetic"}, "run_times": {"this_property": ["HSE06 single point with band energies (112 atoms, 6 k-points, bands at 1 k-point, spin-polarised): 72 s on 32 vCPUs (AMD EPYC)."]}}